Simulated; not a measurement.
{"formula": "FeCo2Ir9", "space_group": "P4/mmm", "property": "magnetocrystalline anisotropy and orbital moments", "method": {"name": "r²SCAN with spin–orbit coupling, in the projected form, by second variation, summed by tetrahedra", "program": "dft", "known_error": "On 20 ferromagnetic metals in our tests, given their measured structures and orders, it had the measured easy direction for 16 and the anisotropy constant within a factor of two for 10, but another order can reverse its sign. r²SCAN has no unique form for spins that can tilt. On 60 random magnets with small cells, in the DFT code but with smearing, older PAW data and coarser k-meshes, the spin–orbit part in its multicollinear form, which we trust less, differed from the projected form's by a median of 21%, and had the other sign for 6. In the projected form, second variation came within 10% of self-consistent runs for 56 of the 58 of those that had both."}, "notes": ["With so heavy an element, second variation can be a third off a self-consistent result.", "The anisotropy is for 0 K, and includes the dipolar energy. We haven't tested the orbital moments against measurements.", "The remaining notes are on the crystal's structure and ground state.", "r²SCAN puts the magnetic metals Cr, Fe and Co too low in energy beside many of their compounds, so one that has been made can seem unstable, most of all where that element is among its competing phases.", "r²SCAN can give a metal moments that are too large, or that the real one lacks, and can choose the wrong order."], "structure": {"cell": {"a": 3.8, "c": 11.329}, "sites": [["Fe", "1a", 0, 0, 0], ["Co", "2g", 0, 0, 0.333], ["Ir", "1c", 0.5, 0.5, 0], ["Ir", "2e", 0, 0.5, 0.5], ["Ir", "2h", 0.5, 0.5, 0.334], ["Ir", "4i", 0, 0.5, 0.1678]], "relaxed_in": "r²SCAN", "starting_structure": "a calculated one from the Alexandria database"}, "values": {"anisotropy_constant_MJ_per_m3": 4.66, "anisotropy_energy_meV_per_magnetic_atom": 1.6, "easy_axis": "c", "direction_is_clear_of_the_k_point_error": true, "orbital_moments_μB": {"spins along c": {"Fe": 0.066, "Co": 0.054}, "spins along a": {"Fe": 0.098, "Co": 0.06}}}, "ground_state": {"method": "r²SCAN", "program": "dft", "energy_above_hull_meV_per_atom": 46, "magnetic_order": "antiferromagnetic"}, "notes_on_the_results": {"notes": ["In the calculated order, spins are parallel out to 3.77 Å, and opposed in 4/5 of the Co–Co pairs at 3.80 Å and in all of the Fe–Fe pairs at 3.80 Å. The real crystal's pattern can be another.", "Spin–orbit coupling is added to the collinear state by second variation. In r²SCAN the spin moments within atomic spheres are Fe ±3.24, Co ±2.10 μB. The magnetic atoms are taken to be those of Fe and Co.", "The easy axis is c. Spins at right angles to it, along a, cost 1.58 meV per magnetic atom more, so K = 4.66 MJ/m³, to within about 0.45 from the k-points and how they are summed.", "In meV per magnetic atom, the energy along a less that along c is made of +1.26 from spin–orbit coupling in second variation with smearing, +0.31 from removing the smearing and +0.02 from the dipolar fields between the atoms (without a sample's shape). Half the change in each element's spin–orbit energy is Fe −0.12, Co −0.10, Ir +1.33. That splits what two elements cause together equally between them, and would add up to the first part if second order were exact.", "Orbital moments are means over a site's atoms, projected on orthogonalised (Löwdin) atomic orbitals, in second variation, and positive where parallel to the atom's spin.", "The dipolar part is summed over the spin density of the run without spin–orbit coupling. It leaves out each atom's field on itself, taking an atom to be all the points that lie nearest to it.", "In its projected form, r²SCAN sees the spin density only along the direction that is being tested, so a tilt of the spins away from that direction has no exchange field.", "The finest k-mesh has 3,456 points. The directions' energies are summed on it by tetrahedra, which have no smearing but converge more slowly with the k-mesh. The density, the spin and orbital moments and the elements' shares have a Gaussian smearing of 0.1 eV. The PAW data and the cutoff, of 627 eV, are the defaults of the DFT code."]}, "run_times": {"this_property": ["r²SCAN single point (24 atoms, 128 k-points, spin-polarised): 58 s on 8 vCPUs (Intel Xeon).", "NumPy and SciPy, dipolar sum over the spin density: 19 s on 8 vCPUs (Intel Xeon).", "r²SCAN single point with force-theorem magnetic anisotropy, continued from the converged state, 3 runs (24 atoms, 128 k-points, spin-polarised): from 3.1 min to 23 min (3,456-point k-mesh for the non-self-consistent bands) on 8 vCPUs (Intel Xeon), summing to 38 min.", "Together these used 5.2 vCPU-hours."]}}